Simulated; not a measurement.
{"formula": "ScAlCO", "space_group": "P6_3mc", "property": "point defect", "of": {"defect": "Si on Al's site"}, "method": {"name": "DD-RSH-CAM supercell at one k-point, with the atoms held where r²SCAN left them after a search in PBEsol, and corrected for its size", "program": "VASP 6.6.1, with our DFT code for the band gap and the permittivities, and pydefect 0.10.1 for the correction", "known_error": "Seventeen donors' levels were 0.19 eV from measured ones on average, but the six deeper than 0.1 eV were 0.4 off and the worst 1.7."}, "notes": ["Charges from +1 to −1 were calculated, in a supercell of 72 atoms whose images lie 9.7 Å apart. There, at one mean-value k-point, away from Γ, VASP relaxed ten defect structures with PBEsol, and then, with r²SCAN, the best at each charge that the defect held. A relaxation stops, often at its first step in the second functional, once it is predicted to gain under 4 meV more in the first or 8 meV in the second, and that gain is counted. One that runs out of steps may have up to 50 meV left. The size correction (after Kumagai and Oba) uses a static permittivity of 13 to 22 by axis.", "Only the nearest neighbours are listed, so longer bonds may be left out.", "The remaining notes are on the crystal's structure and ground state.", "The gap in r²SCAN is typically 20 to 30% too narrow, by our tests."], "caution": "Some of these results are doubtful; see the notes after them.", "structure": {"cell": {"a": 3.245, "c": 10.177}, "sites": [["Sc", "2b", "1/3", "2/3", 0], ["Al", "2a", 0, 0, 0.2167], ["C", "2b", "1/3", "2/3", 0.6381], ["O", "2a", 0, 0, 0.3932]], "relaxed_in": "r²SCAN", "starting_structure": "a calculated one from the Materials Project"}, "values": {"host_band_gap_eV": 2.49, "stable_charges": [1, 0], "transition_levels": [{"charges": "+1/0", "above_valence_band_eV": 2.47, "below_conduction_band_eV": 0.02, "kind": "shallow donor"}]}, "ground_state": {"method": "r²SCAN", "program": "our DFT code", "energy_above_hull_meV_per_atom": 0, "magnetic_order": "none"}, "notes_on_the_results": {"notes": ["VASP then ran DD-RSH-CAM on two of the defect's structures and on the perfect cell, with the atoms held. Those are the states that were stable in r²SCAN or might become so, and the hybrid hasn't tested any other charge. The valence-band top is the perfect cell's highest level, moved by r²SCAN's step from its k-point to the true top, and the gap of 2.5 eV is DD-RSH-CAM's by our DFT code. DD-RSH-CAM's share of exact exchange falls from 100% at short range to 14% at long range, which is the inverse of the crystal's electronic permittivity, and is half way between at 0.3 Å.", "As the Fermi level rises through the gap, the defect's charge goes from +1 to 0. (+1/0) is shallow: no deeper state of its electron was found, and a hydrogen-like model with a calculated band mass of 0.62 free-electron masses binds it by roughly 0.024 eV. No negative state was found to be stable in the gap.", "Counting from the valence-band top, the study from r²SCAN's energies, in HSE06's gap of 2.2 eV, has (+1/0) shallow, about 0.024 eV from the conduction-band bottom by a hydrogen-like model.", "At a charge of +1, it has 1 O at 1.71 Å and 3 C at 1.91 Å, where Al had 1 O at 1.80 Å and 3 C at 2.04 Å.", "In DD-RSH-CAM some of the charge is in a band at a charge of 0, so that state is left out.", "At a charge of −1 the extra electrons spread widely from each of the search's usual starting structures that settled in PBEsol, whose conduction band lies too low. So four distorted starting structures were relaxed again at a k-point where that band lies 0.30 eV higher. None gave a settled structure with those electrons localised in the gap. A DX centre isn't ruled out.", "These further numbers aren't settled. A state at a charge of 0 isn't counted, since some of the charge is in a band. If it is counted, then by DD-RSH-CAM's own states, at +1 and 0, (+1/0) lies 0.11 eV below the conduction-band bottom. The energy of so spread an electron depends on the cell. At its one k-point, the perfect crystal's lowest empty level lies 0.37 eV above the conduction-band bottom, and the electron gains up to 0.27 eV by exchange with itself.", "A shallow level's depth isn't the hybrid's own, since the model takes its mass and permittivity from the study in r²SCAN. In our tests on nine oxides of Zn, Cd or main-group metals, DD-RSH-CAM's gap was always wider than the measured one, by 0.7 eV on average. So this gap may be too wide, and levels may lie nearer one edge or both than is given."]}, "run_times": {"this_property": ["Our DFT code, r²SCAN DFPT permittivity and Born charges with their ground state (8 atoms, 243 k-points, 576-point k-mesh for the density and further k-points of its own for the field's response): 20 s on 4 vCPUs (AMD EPYC 9R45).", "Our DFT code, RPA@r²SCAN dielectric matrix at one q-point with its ground state (8 atoms, 9 k-points, 833 empty bands, 150 eV screening cutoff): 13 s on 4 vCPUs (AMD EPYC).", "Our DFT code, DD-RSH-CAM single point (8 atoms, 147 k-points): 19 s on 16 vCPUs (AMD EPYC).", "Our DFT code, DD-RSH-CAM's screened stand-in single point with band energies (8 atoms, 147 k-points, bands at 2 k-points): 32 s on 16 vCPUs (AMD EPYC).", "Our DFT code, r²SCAN single point (8 atoms, 147 k-points): 4 s on 4 vCPUs (Intel Xeon 6975P-C).", "Our DFT code, HSE06 single point with band energies (8 atoms, 147 k-points, bands at 2 k-points): 23 s on 16 vCPUs (AMD EPYC).", "Our DFT code, r²SCAN single point with band energies (8 atoms, 243 k-points, bands at 4 k-points): 5 s on 4 vCPUs (AMD EPYC).", "Our DFT code, r²SCAN DFPT Γ-point phonons, permittivity and Born charges with their ground state (8 atoms, 243 k-points, 576-point k-mesh for the density and further k-points of its own for the field's response): 21 s on 16 vCPUs (AMD EPYC).", "pydefect, finite-size charge corrections, 12 runs: 2 to 3 s each on 4 vCPUs (AMD EPYC), summing to 30 s.", "Its runs, timed or not, include those on the perfect crystal, and the semilocal search for the defect's structures."]}}